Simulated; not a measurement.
{"material": "amorphous SiO₂/largely crystalline HfO₂ with an oxide layer of 50% Ta and 50% Tl", "family": "dipole layers between amorphous silica and largely crystalline hafnia", "design": {"dopant": "Tl", "codopant": "Ta", "share": 50}, "added_cations_1e14_per_cm2": {"Ta": 3.63, "Tl": 3.63}, "method": "Learned potentials made this structure. NEP89 quenched the two films, and PET-MAD relaxed them, and then, with every mass set to 25 u, melted the middle of the stack at 5000 K, held it at 3200 K for 4.5 ps, cooled it to 1400 K in 9 ps and then to 100 K, and relaxed it. r²SCAN at 500 eV (PAW, Γ point, dipole correction) then relaxed it for up to 12 steps, towards 0.12 eV/Å. Atoms tagged 0 stayed where the potentials put them, and those tagged 2 moved as one body. The undoped stacks' and crystalline oxides' values were calculated beforehand in the DFT code, with the same PAW files. A threshold shift is the vacuum step of a blank, which is the same stack with a layer of HfO₂, less this stack's.", "check_against_measurements": "This method missed its check: for six elements, differences between mean shifts were 0.32 V off, where 0.25 was allowed and predicting no change gives 0.44. That supports a large change's direction, and not its size. The other quantities are unchecked. No measured shift was compared for Tl.", "limits": "There is no silicon channel, gate metal or fixed charge, and the layer was put at the interface by hand. The potentials have no explicit long-range electrostatics. PET-MAD's energies favour large dipoles more than r²SCAN's do, so it probably exaggerates differences between layers. The slab's free faces can set its gap. The melt's height is fixed by an assumed volume for each oxide, which the added thickness mostly repeats.", "note": "This is one small glass. Its step scatters from glass to glass by 0.6 to 1.2 V, depending on the layer, so only the mean of many is a prediction. A state's shares are as the DFT code divides it among the atoms, and another division would give other shares.", "zero_of_the_shifts": "The blank only adds HfO₂ to HfO₂, which should shift nothing, yet its vacuum step lies 0.26 ± 0.05 V from that of the stack with no layer, for an unknown cause. So the zero of these shifts is unsure by about that much, and those from the blank were mostly more negative than the measured ones.", "threshold_shift_of_all_cells_V": {"mean": -0.627, "standard_error": 0.073, "cells": 128, "mean_from_the_stack_with_no_layer": -0.362}, "r2SCAN": {"vacuum_step_hafnia_less_silica_eV": -2.279, "slab_gap_eV": 3.579, "highest_filled_state_shares": {"O": 0.8, "Si": 0.04, "Hf": 0.0, "Tl": 0.16, "Ta": 0.0}, "lowest_empty_state_shares": {"O": 0.35, "Si": 0.0, "Hf": 0.09, "Tl": 0.02, "Ta": 0.54}, "threshold_shift_V": 0.984, "largest_force_left_eV_per_angstrom": 0.106, "dopants": {"Ta": {"effective_coordination_number": 4.98, "oxygen_bond_angstrom": 1.934, "share_of_its_oxygens_on_Si": 0.3, "share_of_its_oxygens_on_Hf": 0.6}, "Tl": {"effective_coordination_number": 4.25, "oxygen_bond_angstrom": 2.725, "share_of_its_oxygens_on_Si": 0.74, "share_of_its_oxygens_on_Hf": 0.32}}, "Si_O_Si_bridges": 43, "oxygens_on_one_Si": 11, "O_O_bonds": 0}, "structure_from_the_learned_potentials": {"cell_angstrom": [10.5, 10.5, 29.0], "elements": "O O Si O O O O Si O O O Si O O O Si O Si Si O O O O O O O Si O Si Si O O O Si O O Si O Si O Si O O O O Si O O Si O Si O O O O Si O O Si O O Si Si O O Si Si O Si Si O O O O Hf O O O O O O O O O Hf Hf O Hf Hf O O Hf O Hf O O O Hf O Hf Hf O O O O O O Hf Hf O O O Hf Hf O O Hf O Hf O O Hf O O O Hf O O O O Hf Hf O Hf O O O Hf O O O O Hf Hf Tl O O Ta Ta O O Tl O Ta O Ta Tl O O O O O O Tl", "tags": "10001001100001100100101100100110101011111001100111110011100001001111001122121112221222121112211211212121222122111212121122221221111222112111212111111111111111111111", "positions_angstrom": [[6.295, 9.681, 9.515], [10.329, 9.98, 5.293], [3.38, 1.358, 5.996], [6.757, 5.049, 8.19], [0.799, 9.318, 9.731], [6.169, 8.656, 5.492], [4.841, 9.188, 7.675], [3.496, 7.689, 12.573], [5.572, 5.495, 10.481], [3.032, 5.545, 5.067], [8.821, 7.913, 5.368], [7.364, 7.682, 6.036], [7.902, 3.769, 6.221], [9.998, 3.021, 10.649], [3.609, 1.297, 13.26], [0.332, 0.782, 6.111], [10.494, 8.426, 7.401], [3.626, 2.346, 9.216], [10.331, 9.633, 8.49], [9.469, 2.91, 8.217], [2.254, 3.615, 13.243], [4.723, 3.605, 8.817], [8.731, 4.815, 11.943], [4.614, 1.034, 9.638], [10.488, 4.592, 6.512], [1.016, 7.548, 5.102], [0.337, 3.116, 9.28], [3.54, 8.05, 5.73], [9.413, 3.357, 6.656], [8.003, 5.549, 13.205], [3.757, 2.854, 11.07], [0.295, 0.471, 7.714], [1.85, 2.411, 9.33], [10.304, 8.426, 5.771], [6.803, 6.463, 12.636], [1.853, 0.997, 5.675], [2.12, 9.276, 10.62], [7.028, 5.692, 16.175], [2.637, 0.003, 13.204], [8.18, 2.146, 12.28], [3.592, 2.848, 12.656], [9.912, 2.078, 5.789], [6.963, 6.157, 5.732], [7.207, 3.442, 10.205], [0.796, 4.678, 8.98], [3.625, 4.202, 5.834], [1.872, 6.428, 7.233], [2.28, 7.892, 11.464], [7.461, 8.611, 9.075], [3.455, 9.318, 9.737], [6.036, 4.326, 9.453], [4.374, 7.426, 18.651], [3.558, 1.579, 7.603], [3.666, 2.724, 5.144], [10.042, 3.796, 16.515], [4.748, 10.018, 9.07], [0.781, 7.924, 14.056], [4.324, 0.111, 5.529], [2.386, 6.914, 5.749], [5.187, 4.408, 6.201], [7.48, 7.823, 7.635], [6.124, 6.812, 11.222], [4.714, 9.126, 6.073], [2.556, 3.998, 7.057], [2.948, 3.508, 16.186], [0.414, 5.144, 16.611], [8.486, 3.314, 11.248], [1.983, 10.467, 11.72], [6.7, 4.818, 6.578], [1.29, 4.928, 7.469], [4.596, 2.003, 18.128], [8.82, 9.522, 9.1], [6.396, 5.697, 23.868], [1.146, 8.451, 22.108], [2.966, 3.294, 18.234], [1.137, 5.724, 21.916], [2.494, 8.56, 16.358], [1.331, 4.904, 17.999], [1.122, 2.306, 18.29], [4.65, 8.453, 22.096], [4.648, 0.478, 21.911], [6.396, 0.447, 23.864], [6.445, 7.1, 19.911], [2.893, 5.699, 23.862], [9.898, 9.571, 22.405], [8.144, 1.734, 23.501], [2.869, 4.855, 20.152], [8.145, 6.983, 23.498], [1.167, 0.829, 19.77], [4.816, 9.865, 18.184], [4.494, 5.562, 15.497], [4.646, 1.736, 23.494], [4.644, 3.202, 22.105], [4.624, 0.733, 19.774], [8.064, 4.474, 18.4], [9.896, 8.136, 23.933], [1.481, 7.554, 18.924], [8.121, 0.679, 19.818], [6.394, 8.139, 23.92], [4.761, 5.818, 19.792], [4.645, 6.988, 23.489], [1.082, 9.992, 18.234], [6.393, 2.888, 23.929], [6.328, 9.789, 20.236], [1.142, 3.199, 22.105], [9.893, 5.694, 23.868], [8.152, 8.448, 22.108], [8.295, 7.215, 16.115], [9.891, 4.318, 22.398], [9.892, 2.886, 23.926], [9.794, 8.893, 16.374], [9.958, 4.501, 20.144], [8.14, 5.91, 19.776], [2.892, 4.319, 22.398], [9.927, 9.78, 20.255], [2.899, 8.138, 23.919], [2.926, 8.802, 18.312], [9.899, 0.446, 23.877], [9.715, 3.16, 18.456], [8.143, 7.337, 18.235], [2.893, 2.888, 23.925], [2.899, 9.571, 22.394], [8.151, 0.472, 21.92], [4.647, 5.723, 21.912], [8.789, 6.486, 14.248], [1.144, 1.735, 23.497], [2.9, 0.447, 23.862], [2.927, 1.93, 19.968], [6.618, 8.424, 16.636], [6.378, 1.838, 20.0], [6.389, 3.208, 18.477], [6.396, 4.32, 22.399], [8.142, 3.195, 22.105], [1.142, 6.985, 23.497], [9.851, 1.783, 20.031], [1.526, 0.109, 14.406], [8.143, 5.722, 21.916], [1.025, 5.847, 19.822], [6.384, 4.563, 20.271], [2.939, 9.847, 20.166], [1.141, 0.476, 21.916], [10.028, 6.441, 16.96], [6.402, 9.571, 22.394], [9.989, 8.57, 18.622], [5.211, 0.492, 15.845], [7.262, 7.521, 10.276], [4.728, 4.527, 18.292], [0.962, 9.028, 15.387], [6.426, 8.56, 18.523], [4.87, 7.73, 11.681], [6.27, 3.003, 16.381], [6.309, 0.668, 11.934], [1.316, 5.456, 15.311], [6.007, 4.435, 15.272], [3.507, 9.121, 13.414], [2.967, 4.731, 14.705], [0.742, 5.884, 12.132], [7.368, 4.259, 13.968], [3.197, 6.334, 13.368], [9.838, 7.046, 20.029], [4.638, 3.64, 13.735], [8.131, 1.953, 18.16], [8.081, 9.707, 18.467], [9.22, 2.055, 14.507]]}, "structure_after_r2SCAN": {"cell_angstrom": [10.5, 10.5, 29.0], "elements": "O O Si O O O O Si O O O Si O O O Si O Si Si O O O O O O O Si O Si Si O O O Si O O Si O Si O Si O O O O Si O O Si O Si O O O O Si O O Si O O Si Si O O Si Si O Si Si O O O O Hf O O O O O O O O O Hf Hf O Hf Hf O O Hf O Hf O O O Hf O Hf Hf O O O O O O Hf Hf O O O Hf Hf O O Hf O Hf O O Hf O O O Hf O O O O Hf Hf O Hf O O O Hf O O O O Hf Hf Tl O O Ta Ta O O Tl O Ta O Ta Tl O O O O O O Tl", "tags": "10001001100001100100101100100110101011111001100111110011100001001111001122121112221222121112211211212121222122111212121122221221111222112111212111111111111111111111", "positions_angstrom": [[6.306, 9.611, 9.538], [10.329, 9.98, 5.293], [3.38, 1.358, 5.996], [6.757, 5.049, 8.19], [0.813, 9.274, 9.702], [6.169, 8.656, 5.492], [4.841, 9.188, 7.675], [3.519, 7.583, 12.478], [5.682, 5.381, 10.536], [3.032, 5.545, 5.067], [8.821, 7.913, 5.368], [7.364, 7.682, 6.036], [7.902, 3.769, 6.221], [10.043, 2.884, 10.609], [3.602, 1.167, 13.188], [0.332, 0.782, 6.111], [10.494, 8.426, 7.401], [3.649, 2.316, 9.188], [10.331, 9.633, 8.49], [9.469, 2.91, 8.217], [2.237, 3.485, 13.104], [4.723, 3.605, 8.817], [8.729, 4.694, 11.77], [4.714, 1.031, 9.565], [10.488, 4.592, 6.512], [1.016, 7.548, 5.102], [0.363, 3.067, 9.239], [3.54, 8.05, 5.73], [9.413, 3.357, 6.656], [8.036, 5.368, 13.071], [3.716, 2.731, 10.971], [0.295, 0.471, 7.714], [1.86, 2.374, 9.275], [10.304, 8.426, 5.771], [6.92, 6.447, 12.623], [1.853, 0.997, 5.675], [2.122, 9.214, 10.596], [7.072, 5.36, 16.004], [2.629, -0.125, 13.186], [8.215, 2.001, 12.176], [3.564, 2.695, 12.543], [9.912, 2.078, 5.789], [6.963, 6.157, 5.732], [7.22, 3.286, 10.102], [0.799, 4.651, 8.981], [3.625, 4.202, 5.834], [1.872, 6.428, 7.233], [2.321, 7.789, 11.361], [7.488, 8.578, 9.077], [3.478, 9.357, 9.768], [6.072, 4.257, 9.428], [4.38, 7.035, 18.415], [3.558, 1.579, 7.603], [3.666, 2.724, 5.144], [10.06, 3.502, 16.246], [4.782, 9.998, 9.07], [0.743, 7.859, 13.83], [4.324, 0.111, 5.529], [2.386, 6.914, 5.749], [5.187, 4.408, 6.201], [7.48, 7.823, 7.635], [6.202, 6.744, 11.207], [4.714, 9.126, 6.073], [2.556, 3.998, 7.057], [2.954, 3.293, 15.961], [0.417, 4.855, 16.409], [8.505, 3.166, 11.134], [1.901, 10.342, 11.746], [6.7, 4.818, 6.578], [1.29, 4.928, 7.469], [4.596, 1.625, 17.852], [8.826, 9.52, 9.11], [6.404, 5.307, 23.599], [1.154, 8.061, 21.839], [2.974, 2.932, 17.955], [1.145, 5.333, 21.647], [2.496, 8.147, 16.114], [1.334, 4.528, 17.775], [1.139, 1.912, 18.001], [4.658, 8.063, 21.827], [4.656, 0.088, 21.642], [6.404, 0.057, 23.595], [6.44, 6.703, 19.673], [2.901, 5.308, 23.593], [9.906, 9.181, 22.136], [8.152, 1.344, 23.232], [2.882, 4.465, 19.897], [8.152, 6.593, 23.229], [1.181, 0.442, 19.485], [4.815, 9.486, 17.927], [4.531, 5.348, 15.358], [4.654, 1.346, 23.226], [4.652, 2.812, 21.836], [4.616, 0.363, 19.501], [8.078, 4.091, 18.145], [9.903, 7.746, 23.664], [1.505, 7.194, 18.73], [8.144, 0.314, 19.547], [6.401, 7.748, 23.651], [4.764, 5.421, 19.53], [4.653, 6.598, 23.22], [1.1, 9.61, 17.924], [6.401, 2.498, 23.66], [6.323, 9.394, 19.98], [1.149, 2.809, 21.836], [9.901, 5.304, 23.599], [8.159, 8.058, 21.839], [8.307, 6.901, 15.933], [9.899, 3.928, 22.129], [9.9, 2.496, 23.657], [9.771, 8.55, 16.193], [9.967, 4.114, 19.882], [8.148, 5.518, 19.52], [2.9, 3.929, 22.129], [9.957, 9.405, 19.989], [2.907, 7.748, 23.65], [2.952, 8.404, 18.044], [9.907, 0.056, 23.608], [9.739, 2.791, 18.184], [8.128, 6.988, 18.041], [2.901, 2.497, 23.656], [2.906, 9.18, 22.125], [8.159, 0.082, 21.651], [4.655, 5.333, 21.644], [8.93, 6.153, 14.147], [1.152, 1.344, 23.228], [2.908, 0.056, 23.593], [2.929, 1.548, 19.711], [6.629, 8.084, 16.406], [6.386, 1.442, 19.72], [6.404, 2.82, 18.198], [6.404, 3.929, 22.13], [8.15, 2.805, 21.836], [1.15, 6.595, 23.228], [9.874, 1.412, 19.759], [1.575, -0.033, 14.435], [8.151, 5.332, 21.647], [1.03, 5.474, 19.576], [6.392, 4.168, 20.006], [2.937, 9.467, 19.895], [1.149, 0.086, 21.647], [10.03, 6.116, 16.88], [6.41, 9.181, 22.125], [10.018, 8.164, 18.379], [5.404, 0.056, 15.594], [7.321, 7.462, 10.255], [4.752, 4.149, 18.025], [0.964, 8.811, 15.261], [6.43, 8.182, 18.309], [4.922, 7.634, 11.641], [6.301, 2.67, 16.113], [6.31, 0.579, 11.848], [1.328, 5.305, 15.164], [5.998, 4.165, 15.081], [3.516, 8.999, 13.349], [2.982, 4.608, 14.537], [0.77, 5.711, 11.884], [7.308, 4.074, 13.726], [3.215, 6.217, 13.256], [9.842, 6.654, 19.8], [4.639, 3.495, 13.556], [8.16, 1.577, 17.884], [8.075, 9.345, 18.226], [9.236, 1.71, 14.368]]}, "run_times": ["melt and quench of 2 cells with the learned potential PET-MAD, 64 runs (164 atoms): 2,117 to 5,622 s each on 4 vCPUs (AMD EPYC, Intel Xeon).", "r²SCAN relaxation, 128 runs (164 atoms): 115 to 777 s each on 16 vCPUs (AMD EPYC, Intel Xeon).", "HSE06 single point, 4 runs (164 atoms): 643 to 810 s each on 16 vCPUs (AMD EPYC)."]}